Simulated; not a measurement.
{"formula": "NdGaO3", "space_group": "Pnma", "property": "sound speeds, the Debye temperature, and rough estimates of the thermal conductivity", "method": {"name": "Christoffel's equation for sound, starting from the crystal as relaxed in BEEF-vdW", "program": "VASP 6.6.1", "run_in": "BEEF-vdW", "by_quantity": ["Debye temperature, longitudinal speed of sound, transverse speed of sound: BEEF-vdW, from the elastic constants"], "in_general": "The elastic constants, from strained cells in the ground state's own method, give the speeds and the Debye temperature. Cahill's model gives the conductivity of a glass, and Slack's formula a rough one for the crystal, with no scattering calculated and the anharmonicity guessed from Poisson's ratio. In our test on 51 measured crystals, with r²SCAN's elastic constants, Slack's was typically off by a factor of 2.6, either way. The ground state's own program gives the stresses. Our own scripts fit the elastic constants to them, and apply the published formulas.", "caveats": ["Our PAW files hold the 4f electrons of Nd in the core, as those of a trivalent ion, so its 4f moments and levels are left out unless a method treats that shell by name."]}, "values": {"longitudinal_sound_speed_of_a_polycrystal_in_km/s": 5.96, "shear_sound_speed_of_a_polycrystal_in_km/s": 3.23, "Debye_mean_of_the_sound_speeds_in_km/s": 3.59, "highest_sound_speed_in_any_direction_in_km/s": 6.26, "lowest_sound_speed_in_any_direction_in_km/s": 2.81, "acoustic_impedance_of_a_polycrystal_in_MRayl": 42.8, "Debye_temperature_from_the_elastic_constants_in_K": 465, "least_lattice_thermal_conductivity_at_300_K_by_Cahill's_model_in_W/(m_K)": 1.12, "lattice_thermal_conductivity_at_300_K_by_Slack's_formula_in_W/(m_K)": 5.8}, "structure": {"cell": {"a": 5.637, "b": 7.831, "c": 5.49}, "sites": [["Nd", "4c", 0.0516, 0.25, 0.4874], ["Ga", "4a", 0, 0, 0], ["O", "4c", 0.4769, 0.25, 0.5877], ["O", "8d", 0.2058, 0.5466, 0.7072]], "relaxed_in": "BEEF-vdW", "starting_structure": "a measured one from the Crystallography Open Database"}, "notes_on_the_results": {"notes": ["Sound, from the elastic constants by VASP's BEEF-vdW: in a polycrystal 5.96 km/s lengthwise and 3.23 in shear, from a bulk modulus of 155 GPa, a shear modulus of 75.0 GPa and a density of 7.18 g/cm³. Its acoustic impedance is 42.8 MRayl.", "The three waves' speeds in km/s are 5.38, 3.82 and 2.98 along a; 5.81, 3.82 and 3.53 along b; 6.16, 3.53 and 2.98 along c. Over all directions they range from 2.81 to 6.26.", "Debye temperature: 465 K, from a mean speed of 3.59 km/s, which is over the single crystal's directions and weights the slowest waves most.", "Cahill's model gives 1.12 W/(m K) at 300 K for the conductivity that its lattice would have as a glass, which is roughly the least that it could have.", "Slack's formula gives 5.8 W/(m K) at 300 K, for 20 atoms in the primitive cell and a Grüneisen parameter of 1.72, which is only guessed from Poisson's ratio, 0.29. No scattering of phonons was calculated."]}, "run_times": {"this_calculation": ["The learned potential PET-OMat, finite-difference Hessian to precondition DFT's relaxation, 7 runs (20 atoms): 9 to 19 s each on 4 vCPUs (Intel Xeon), summing to 75 s.", "VASP, BEEF-vdW relaxation in a fixed cell for the elastic constants, 7 runs (20 atoms, 90 k-points): from 2.6 min (2 steps) to 5.7 min (3 steps) on 32 vCPUs, summing to 33 min.", "Together these used 18 vCPU-hours."]}}